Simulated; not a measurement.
{"formula": "La2PbSb", "space_group": "Cmcm", "property": "Mössbauer parameters", "of": {"nucleus": "121Sb"}, "method": {"name": "r²SCAN+rVV10", "program": "dft", "known_error": "In our tests its isomer shifts missed 16 measured ones by 0.5 mm/s on average, and its quadrupole couplings missed 83 measured ones of various elements, three of them Sb's, by 10% in the median."}, "notes": ["The parameters are for atoms at rest. Velocities are for the γ ray of 37.13 keV. The coupling is eQVzz, for the ground level's tabulated quadrupole moment Q of −543 mb (Stone, IAEA, INDC(NDS)-0833, 2021).", "The isomer shift is against InSb, from the density at the nucleus by a straight line that is fitted to the measured shifts of 16 sites. In our tests that line put InSb itself at +0.47 mm/s, and not at zero. How well it ranks similar crystals hasn't been tested.", "Spin–orbit coupling is left out, which can move the gradients at and beside Pb and Sb. In our tests it moved some heavy elements' by next to nothing, and Bi's in Bi₂Se₃ by over half."], "values": {"sites": {"Sb": {"isomer_shift_mm_per_s": 1.07, "quadrupole_coupling_mm_per_s": 1.71, "Vzz_1e21_V_per_m2": -3.9, "asymmetry": 0.04, "Vzz_axis": "along b (towards a neighbouring La)"}}}, "structure": {"cell": {"a": 4.716, "b": 25.314, "c": 4.573}, "sites": [["La", "4c", 0, 0.0636, 0.25], ["La", "4c", 0, 0.3142, 0.25], ["Pb", "4c", 0, 0.4538, 0.25], ["Sb", "4c", 0, 0.1877, 0.25]], "relaxed_in": "r²SCAN+rVV10", "starting_structure": "a calculated one from the Alexandria database"}, "ground_state": {"method": "r²SCAN+rVV10", "program": "dft", "energy_above_hull_meV_per_atom": 3, "magnetic_order": "none"}, "notes_on_the_results": {"notes": ["By Löwdin's projections, Sb's valence shell holds 1.54 s and 3.88 p electrons, of which the p orbital along the axis of Vzz holds 1.29 electrons, and the two across it 1.30 each on average. These counts move charge from anions to cations, so they compare only between sites with like neighbours, and to about 0.03 electron. In our tests an imbalance of under 0.2 electron followed the gradient poorly. In a few test crystals an s electron was worth about −19 mm/s of shift, and a p electron +1."]}, "run_times": {"this_property": ["r²SCAN+rVV10 single point with electric field gradients, 2 runs (8 atoms): 20 s (704 k-points) and 30 s (1,440 k-points) on 16 vCPUs (Intel Xeon).", "r²SCAN+rVV10 single point (8 atoms, 324 k-points): 22 s on 16 vCPUs (Intel Xeon).", "Together these used 19 vCPU-minutes."]}}